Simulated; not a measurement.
{"material": "amorphous Ti₀.₇Al₀.₃O₁.₈₅ on 4H-SiC", "family": "amorphous insulators on GaN and silicon carbide", "design": {"channel": "4H-SiC", "host": "Ti", "guest": "Al", "share": 0.3, "nitrogen": 0}, "what": "one cell of amorphous Ti₀.₇Al₀.₃O₁.₈₅", "formula": "Al12Ti28O74", "method": "Quenched from the melt with the learned potential PET-MAD, which also gave the vibrations, and relaxed with its cell in r²SCAN (our DFT code). The gap with vibrations is from one snapshot, so its difference from the gap at rest is noisy. A gap is at Γ. It passes over one filled level for every 20 anions, and up to as many empty ones that are spread over fewer than ten atoms. Our DFT code is version 0.2.0, and VASP is version 6.6.1, in our patched build r10. PET-MAD gives forces in two ways, as the gradient of its energy and by a quicker direct prediction, which needn't agree with it. This cell was quenched with the gradient, and the glasses in the method's own check against measurements with the direct forces. The optical permittivity is from r²SCAN in VASP.", "check_against_measurements": {"summary": "Barriers for holes were compared with 18 photoemission values from three groups, mostly of simple oxides on GaN. A change of insulator within one group's values was 0.63 eV off, against 1.03 eV for predicting no change, but among the metal oxides alone it was hardly better than predicting no change. Barriers for electrons failed the same check (1.6 eV off, no better than no change), and oxynitrides, the interface's own dipole and the other properties are unchecked.", "properties": {"barrier for holes": {"bar": "missed, with an error in a change of 0.63 eV, where 0.5 was allowed and predicting no change gives 1.03", "least_change_taken_as_resolved": "0.65 eV"}}, "failed": {"barrier for electrons": "an error in a change of 1.63 eV, against a bar of 0.50 and 1.60 for predicting no change"}}, "known_limit": "Against 12 measured cases on GaN and SiC, ten of this method's conduction edges were within about 0.8 eV, as often high as low. MgO's was about 3 eV too low, and that of an oxide of Al and Ti 1.5 eV too high. So a change in the barrier for electrons between insulators was no better than predicting none.", "caveats": ["By our own rule, a cell is partly crystallised if its cations' strongest Bragg peak is over half a perfect crystal's. Glassy ones have 0.15 to 0.4 of it, and some lie between.", "The hybrid's gaps of these glasses can miss those of real films by about 2 eV either way. Silica's is 9.9 eV against a measured 8.9 (Afanas'ev and Stesmans, 2000), and MgO's barriers on GaN are 2.3 eV for holes and 0.1 for electrons, against a measured 1.2 and 2.8 (Supardan and colleagues, 2019)."], "quench_ps": 14.1, "partly_crystallised": false, "density_g_cm3": 3.024, "optical_permittivity_zz": 3.693, "gap_ev": {"r2scan": 3.415, "hse06": 4.612, "dielectric_dependent_pbe0": 5.582, "dielectric_dependent_pbe0_with_vibrations": 5.175}, "cations": {"Al": {"anions_around": 4.333, "median_bond_angstrom": 1.784}, "Ti": {"anions_around": 5.143, "median_bond_angstrom": 1.889}}, "largest_force_left_ev_angstrom": 0.05, "structure_from_learned_potential": {"lattice_angstrom": [[11.679, 0.0, 0.0], [0.0, 11.679, 0.0], [0.0, 0.0, 11.679]], "sites_fractional": [["O", 0.1468, 0.0201, 0.7524], ["O", 0.392, 0.3008, 0.7857], ["O", 0.0876, 0.5243, 0.0016], ["Ti", 0.7315, 0.5361, 0.0672], ["O", 0.3528, 0.6105, 0.6946], ["Ti", 0.4234, 0.1969, 0.9013], ["Ti", 0.4867, 0.1406, 0.5179], ["O", 0.9052, 0.9448, 0.9178], ["Ti", 0.8234, 0.1401, 0.4516], ["O", 0.9847, 0.1171, 0.4597], ["O", 0.8314, 0.5653, 0.1898], ["O", 0.3707, 0.9482, 0.9551], ["O", 0.8059, 0.9199, 0.1008], ["O", 0.1419, 0.2013, 0.6195], ["O", 0.4223, 0.23, 0.1933], ["Ti", 0.8203, 0.7732, 0.1283], ["Al", 0.2762, 0.9131, 0.0747], ["Ti", 0.2079, 0.8018, 0.4955], ["O", 0.9065, 0.7687, 0.2778], ["Ti", 0.0593, 0.4284, 0.1497], ["O", 0.3635, 0.0811, 0.7828], ["Al", 0.2101, 0.5633, 0.6299], ["Al", 0.1631, 0.2453, 0.9773], ["Ti", 0.1336, 0.6603, 0.0718], ["O", 0.5684, 0.8658, 0.3992], ["O", 0.3713, 0.2309, 0.5591], ["O", 0.7531, 0.5489, 0.6803], ["O", 0.7606, 0.0237, 0.7938], ["Ti", 0.8116, 0.6221, 0.3388], ["O", 0.0361, 0.1665, 0.0012], ["O", 0.6407, 0.3796, 0.568], ["O", 0.7951, 0.7924, 0.7126], ["Al", 0.2611, 0.969, 0.8403], ["O", 0.1603, 0.7174, 0.6176], ["O", 0.2825, 0.8298, 0.7689], ["O", 0.5054, 0.3229, 0.988], ["Ti", 0.401, 0.4637, 0.7677], ["O", 0.7521, 0.6822, 0.0163], ["Al", 0.6758, 0.4213, 0.7089], ["O", 0.5907, 0.5128, 0.1366], ["O", 0.2737, 0.4215, 0.6572], ["Al", 0.711, 0.1523, 0.7207], ["O", 0.1324, 0.5727, 0.7639], ["O", 0.3668, 0.7917, 0.5528], ["O", 0.1118, 0.7321, 0.3848], ["Ti", 0.2682, 0.2668, 0.6732], ["Ti", 0.0545, 0.1058, 0.3218], ["Al", 0.5629, 0.5421, 0.2845], ["Al", 0.3402, 0.6337, 0.9647], ["O", 0.1983, 0.8003, 0.1594], ["O", 0.4558, 0.6425, 0.2935], ["O", 0.2063, 0.7043, 0.9313], ["Ti", 0.9167, 0.2063, 0.0824], ["O", 0.7959, 0.2858, 0.3935], ["Ti", 0.8881, 0.9049, 0.7565], ["Ti", 0.0584, 0.8066, 0.2565], ["O", 0.1648, 0.938, 0.9687], ["O", 0.5478, 0.4743, 0.7708], ["O", 0.3174, 0.827, 0.3536], ["O", 0.1752, 0.5326, 0.4874], ["O", 0.1911, 0.1768, 0.3226], ["O", 0.6854, 0.5334, 0.3745], ["O", 0.2995, 0.6163, 0.11], ["O", 0.4121, 0.0575, 0.3855], ["Ti", 0.422, 0.7554, 0.6981], ["Al", 0.16, 0.4741, 0.8749], ["O", 0.3165, 0.4991, 0.9004], ["O", 0.7612, 0.736, 0.4721], ["O", 0.4538, 0.9857, 0.5771], ["O", 0.2899, 0.0212, 0.1743], ["O", 0.1569, 0.3275, 0.8508], ["Ti", 0.757, 0.0017, 0.9601], ["O", 0.5748, 0.1388, 0.9009], ["Al", 0.1555, 0.7323, 0.7777], ["O", 0.0662, 0.4081, 0.3059], ["Ti", 0.7181, 0.6867, 0.6284], ["O", 0.2957, 0.175, 0.9789], ["O", 0.9502, 0.9773, 0.641], ["Ti", 0.0759, 0.5464, 0.375], ["O", 0.5971, 0.1988, 0.4311], ["O", 0.7744, 0.9959, 0.3934], ["O", 0.065, 0.9528, 0.2866], ["O", 0.5042, 0.8833, 0.7845], ["O", 0.5727, 0.1276, 0.6648], ["Ti", 0.4933, 0.8511, 0.9467], ["O", 0.1653, 0.3354, 0.0997], ["O", 0.7842, 0.1553, 0.9973], ["Ti", 0.3291, 0.1297, 0.2659], ["O", 0.927, 0.5666, 0.4206], ["Ti", 0.6573, 0.3493, 0.4227], ["O", 0.7054, 0.7541, 0.2459], ["O", 0.9428, 0.1522, 0.2264], ["O", 0.0276, 0.8086, 0.813], ["O", 0.0021, 0.7731, 0.0701], ["O", 0.4585, 0.7013, 0.9062], ["Ti", 0.4292, 0.9035, 0.4415], ["Ti", 0.7199, 0.8528, 0.3722], ["Ti", 0.0912, 0.0493, 0.6176], ["Al", 0.4863, 0.0181, 0.7222], ["O", 0.7935, 0.1554, 0.5956], ["Al", 0.032, 0.8714, 0.9524], ["O", 0.534, 0.3947, 0.3122], ["O", 0.1718, 0.9472, 0.5218], ["O", 0.4167, 0.8197, 0.1116], ["O", 0.6285, 0.9147, 0.9778], ["O", 0.5675, 0.7121, 0.6489], ["O", 0.7092, 0.2902, 0.7867], ["Ti", 0.3554, 0.7307, 0.2201], ["Ti", 0.5281, 0.3355, 0.155], ["O", 0.7283, 0.4232, 0.9619], ["O", 0.9277, 0.3587, 0.0985], ["Ti", 0.6603, 0.2756, 0.958], ["O", 0.0867, 0.598, 0.2112], ["O", 0.661, 0.2743, 0.1277]]}, "structure_after_r2scan": {"lattice_angstrom": [[11.532, 0.03, -0.018], [0.03, 11.562, 0.133], [-0.018, 0.133, 11.731]], "sites_fractional": [["O", 0.1354, 0.0173, 0.7506], ["O", 0.3995, 0.2943, 0.7878], ["O", 0.0801, 0.5263, 0.0079], ["Ti", 0.7372, 0.5359, 0.069], ["O", 0.3495, 0.6059, 0.6961], ["Ti", 0.4285, 0.1908, 0.9071], ["Ti", 0.5, 0.1403, 0.506], ["O", 0.9007, 0.9483, 0.9167], ["Ti", 0.818, 0.1499, 0.4474], ["O", 0.9852, 0.1184, 0.4654], ["O", 0.8328, 0.556, 0.1951], ["O", 0.3733, 0.9583, 0.9469], ["O", 0.8006, 0.9332, 0.1015], ["O", 0.1586, 0.1944, 0.6125], ["O", 0.4212, 0.2342, 0.1895], ["Ti", 0.8174, 0.7839, 0.1274], ["Al", 0.2789, 0.9187, 0.0687], ["Ti", 0.2057, 0.7991, 0.4981], ["O", 0.9055, 0.7687, 0.2744], ["Ti", 0.0611, 0.4278, 0.1569], ["O", 0.3555, 0.0861, 0.7693], ["Al", 0.2073, 0.5564, 0.6351], ["Al", 0.1613, 0.2437, 0.9952], ["Ti", 0.1299, 0.6617, 0.0728], ["O", 0.5679, 0.8659, 0.3974], ["O", 0.3891, 0.2399, 0.5438], ["O", 0.7554, 0.546, 0.6745], ["O", 0.7585, 0.0258, 0.7892], ["Ti", 0.8134, 0.6228, 0.3374], ["O", 0.0447, 0.1532, 0.0399], ["O", 0.6328, 0.3782, 0.5687], ["O", 0.7902, 0.7895, 0.7156], ["Al", 0.2565, 0.9694, 0.8337], ["O", 0.1556, 0.7149, 0.6197], ["O", 0.2785, 0.8289, 0.7678], ["O", 0.5098, 0.3213, 0.9857], ["Ti", 0.3975, 0.4596, 0.7741], ["O", 0.7566, 0.6838, 0.0196], ["Al", 0.6716, 0.4224, 0.7063], ["O", 0.5918, 0.5125, 0.1351], ["O", 0.2723, 0.4123, 0.6658], ["Al", 0.7127, 0.1551, 0.7146], ["O", 0.1276, 0.5692, 0.7675], ["O", 0.3653, 0.7924, 0.5523], ["O", 0.1101, 0.7332, 0.386], ["Ti", 0.2889, 0.2528, 0.6632], ["Ti", 0.048, 0.1084, 0.3261], ["Al", 0.5621, 0.54, 0.2819], ["Al", 0.3375, 0.6299, 0.9646], ["O", 0.1979, 0.8044, 0.1569], ["O", 0.4543, 0.6414, 0.2906], ["O", 0.2028, 0.7025, 0.9316], ["Ti", 0.9131, 0.2014, 0.0969], ["O", 0.807, 0.3056, 0.4003], ["Ti", 0.8843, 0.9039, 0.7561], ["Ti", 0.0604, 0.8092, 0.256], ["O", 0.1651, 0.9394, 0.9643], ["O", 0.5465, 0.4762, 0.7735], ["O", 0.3171, 0.8268, 0.3498], ["O", 0.1807, 0.5319, 0.4908], ["O", 0.1877, 0.1775, 0.3201], ["O", 0.6827, 0.5359, 0.3756], ["O", 0.2988, 0.6168, 0.1099], ["O", 0.4195, 0.0625, 0.3769], ["Ti", 0.4208, 0.7518, 0.6989], ["Al", 0.1503, 0.471, 0.8826], ["O", 0.3106, 0.4939, 0.9052], ["O", 0.7634, 0.7375, 0.4713], ["O", 0.4514, 0.9899, 0.5687], ["O", 0.2934, 0.0223, 0.1711], ["O", 0.1349, 0.3254, 0.873], ["Ti", 0.7494, 0.008, 0.9536], ["O", 0.5836, 0.1301, 0.9119], ["Al", 0.1509, 0.7299, 0.7782], ["O", 0.0648, 0.4068, 0.3129], ["Ti", 0.7189, 0.687, 0.6255], ["O", 0.2978, 0.1767, 0.9819], ["O", 0.9444, 0.9699, 0.6348], ["Ti", 0.0784, 0.5459, 0.3787], ["O", 0.6244, 0.1914, 0.4279], ["O", 0.7764, 0.9978, 0.3947], ["O", 0.0616, 0.9562, 0.2857], ["O", 0.5011, 0.8842, 0.7775], ["O", 0.5738, 0.1265, 0.6605], ["Ti", 0.4916, 0.8495, 0.9388], ["O", 0.1733, 0.3374, 0.1134], ["O", 0.7935, 0.1613, 0.9907], ["Ti", 0.3266, 0.1328, 0.2616], ["O", 0.9288, 0.5691, 0.4239], ["Ti", 0.6628, 0.3575, 0.4241], ["O", 0.7044, 0.7565, 0.2446], ["O", 0.9195, 0.1558, 0.2479], ["O", 0.0228, 0.8075, 0.8156], ["O", 0.9994, 0.7774, 0.0709], ["O", 0.4536, 0.699, 0.8996], ["Ti", 0.4266, 0.9046, 0.4356], ["Ti", 0.722, 0.8559, 0.3708], ["Ti", 0.0862, 0.0477, 0.6122], ["Al", 0.4799, 0.019, 0.7121], ["O", 0.7986, 0.1621, 0.5932], ["Al", 0.0295, 0.8748, 0.9507], ["O", 0.5379, 0.3903, 0.3105], ["O", 0.1708, 0.9473, 0.5202], ["O", 0.4153, 0.8204, 0.1027], ["O", 0.6324, 0.9004, 0.9689], ["O", 0.5657, 0.71, 0.6461], ["O", 0.7071, 0.2902, 0.7854], ["Ti", 0.3544, 0.7322, 0.2159], ["Ti", 0.5338, 0.3352, 0.1525], ["O", 0.735, 0.4239, 0.9629], ["O", 0.9314, 0.3544, 0.1028], ["Ti", 0.6681, 0.2768, 0.9566], ["O", 0.0908, 0.599, 0.2155], ["O", 0.6664, 0.2685, 0.1289]]}, "run_times": ["r²SCAN and HSE06 on the channel's crystal in our DFT code (8 atoms): 8 s on 16 vCPUs (Intel Xeon).", "melt and quench of the insulator on the channel with PET-MAD, 10 runs (277 atoms): 610 to 2,053 s each on 16 vCPUs (AMD EPYC, Intel Xeon).", "r²SCAN relaxation of the stack in our DFT code, 10 runs (373 atoms): 211 to 459 s each on 16 vCPUs (AMD EPYC, Intel Xeon).", "melt, quench and vibrations of the glass with PET-MAD, on its energy's gradient, 6 runs (114 atoms): 4,438 to 4,756 s each on 4 vCPUs (AMD EPYC).", "r²SCAN relaxation of the glass in our DFT code, 6 runs (114 atoms): 216 to 550 s each on 16 vCPUs (AMD EPYC, Intel Xeon).", "levels of the glass in our DFT code, once with HSE06 and twice with dielectric-dependent PBE0, 6 runs (114 atoms): 362 to 529 s each on 16 vCPUs (AMD EPYC, Intel Xeon)."]}